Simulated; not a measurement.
{"material": "amorphous Si₀.₇In₀.₃O₁.₈₅ on monolayer MoS₂", "family": "amorphous insulators on monolayer channels", "design": {"channel": "MoS2", "host": "Si", "guest": "In", "share": 0.3, "nitrogen": 0}, "what": "one periodic stack of amorphous Si₀.₇In₀.₃O₁.₈₅ and monolayer MoS₂, with two interfaces", "formula": "In14Mo12H8O89S24Si32", "method": "A stack is periodic, with one perfect trigonal prismatic sheet of 12 formula units between the two faces of a film of the insulator. The film was melted and quenched alone by the learned potential PET-MAD, with every mass set to 25 u, and four hydrogens on each face, which extra anions balance (two H₂O in an oxide). Restraints kept it within 21 Å, the anions apart, and each hydrogen on an anion near its face. That potential, with D3's dispersion, laid the sheet on the film and set the stack's height. Then r²SCAN+rVV10 relaxed its atoms for up to about eight steps at Γ, and r²SCAN at one other k-point lined up the sheet and the film's middle by the potentials at their atoms. The insulator's edges are medians over 6 cells of the glass alone, which PET-MAD quenched and r²SCAN relaxed. They are from PBE0 with 1/ε∞ of exact exchange, in one snapshot of PET-MAD's zero-point and 300 K vibrations. The sheet is cut from the 2H crystal, as r²SCAN+rVV10 relaxes that. Its edges are the free sheet's in HSE06, each moved as spin–orbit coupling moves r²SCAN's. The code is our DFT code, but for the crystal, the spin–orbit shifts and the glass's ε∞, which are VASP's.", "check_against_measurements": {"summary": "This method failed its check, against 20 barriers for holes by photoemission on MoS₂ and WS₂ of one or more layers. A change of insulator was 1.31 eV off (root mean square), where 0.5 was allowed and predicting no change gives 1.28. The values were 1.0 eV off, and the worst, one each of TiO₂ and ZnO, 2.5 eV. Three changes of channel on silica were 0.95 eV off, against 0.57. Six conduction edges by internal photoemission were from 0.4 eV too low to 1.4 eV too high. These figures are from before hydrogen was tethered to the anions in the melt. The channel's gap, which the barrier for electrons subtracts, is unchecked, as are the density, the permittivity and the bonds.", "properties": {}}, "caveats": ["The barriers rest on the dipoles of the film's faces, which the potential and the assumed amount of hydrogen set, and the standard errors leave that out. The potential feels no long-range field, and nothing keeps a film unpolarised. So a stack's barriers are for the film's middle, between faces whose own can differ by 2 eV. An insulator that is grown on a sheet may meet it quite differently, and its screening of the sheet's gap isn't included.", "A stack has a gap if r²SCAN gives it over 0.3 eV at its one k-point. The others are averaged in, and the mean is unsound if they are the majority.", "By our own rule, a cell is partly crystallised if its cations' strongest Bragg peak is over half a perfect crystal's. Glassy ones have 0.15 to 0.4 of it, and some lie between.", "The hybrid's gaps of these glasses can miss those of real films by about 2 eV either way. Silica's is 9.9 eV against a measured 8.9 (Afanas'ev and Stesmans, 2000).", "The quick quench leaves defects in some films, such as molecules of water, or silicon with under four anions."], "against_photoemission": "This very pair wasn't compared. In the check's SiO₂ on monolayer MoS₂, the insulator's conduction edge over the channel's valence edge is 1.41 eV above one group's measured value. In the check's SiO₂ on multilayer MoS₂, the insulator's conduction edge over the channel's valence edge is 0.97 eV above one group's measured value. This design may miss by another amount.", "this_stack": {"electron_barrier_ev": 0.83, "hole_barrier_ev": 3.458, "r2scan_gap_at_one_k_point_ev": 1.482}, "mean_of_all_stacks": {"electron_barrier_ev": 0.932, "hole_barrier_ev": 3.357, "percent_with_a_gap": 100.0}, "partly_crystallised": false, "strongest_bragg_peak_of_the_cations": 0.178, "closest_pair_across_without_hydrogen": {"atoms": "S–In", "angstrom": 2.69}, "hydrogens_on_no_anion": 0, "oxygens_with_two_or_more_hydrogens": 0, "silicons_with_under_four_anions": 0, "quench_ps": 14.1, "structure_from_learned_potential": {"lattice_angstrom": [[11.0, 0.0, 0.0], [-5.5, 9.526, 0.0], [0.0, 0.0, 26.534]], "sites_fractional": [["Mo", 0.1614, 0.7112, 0.0585], ["S", 0.827, 0.3785, 0.0002], ["S", 0.8284, 0.3787, 0.1175], ["Mo", 0.3272, 0.0429, 0.0588], ["S", 0.9945, 0.7108, 0.9997], ["S", 0.9952, 0.7119, 0.1165], ["Mo", 0.163, 0.2111, 0.058], ["S", 0.8255, 0.8755, 0.9995], ["S", 0.8279, 0.8806, 0.1161], ["Mo", 0.3268, 0.5445, 0.0594], ["S", 0.9955, 0.2128, 0.0], ["S", 0.9941, 0.2106, 0.116], ["Mo", 0.4932, 0.878, 0.0596], ["S", 0.1618, 0.5454, 0.0001], ["S", 0.1594, 0.5446, 0.1177], ["Mo", 0.4934, 0.3768, 0.0585], ["S", 0.1619, 0.0438, 0.9997], ["S", 0.1598, 0.0441, 0.1169], ["Mo", 0.66, 0.7111, 0.0589], ["S", 0.3288, 0.38, 0.0002], ["S", 0.3269, 0.3765, 0.1174], ["Mo", 0.8256, 0.0431, 0.0574], ["S", 0.4928, 0.7127, 0.0017], ["S", 0.4942, 0.7114, 0.1182], ["Mo", 0.6618, 0.2108, 0.0589], ["S", 0.3282, 0.8775, 0.0003], ["S", 0.326, 0.877, 0.1178], ["Mo", 0.8277, 0.5444, 0.0587], ["S", 0.495, 0.21, 0.0006], ["S", 0.4944, 0.2107, 0.1174], ["Mo", 0.9938, 0.8776, 0.058], ["S", 0.6602, 0.5441, 0.0002], ["S", 0.6596, 0.543, 0.1167], ["Mo", 0.9943, 0.3798, 0.0585], ["S", 0.6581, 0.0429, 0.9999], ["S", 0.6626, 0.0447, 0.1174], ["O", 0.8484, 0.0258, 0.4621], ["O", 0.8341, 0.3985, 0.8135], ["O", 0.9488, 0.2886, 0.5286], ["Si", 0.2423, 0.5842, 0.6746], ["O", 0.0383, 0.1455, 0.7158], ["O", 0.1014, 0.5511, 0.8387], ["Si", 0.4511, 0.2048, 0.8677], ["In", 0.7765, 0.501, 0.6239], ["O", 0.466, 0.4681, 0.6629], ["O", 0.9965, 0.6581, 0.7735], ["Si", 0.5371, 0.0259, 0.485], ["O", 0.2527, 0.6044, 0.4674], ["O", 0.8453, 0.9252, 0.7644], ["O", 0.3823, 0.137, 0.7149], ["In", 0.3509, 0.01, 0.5815], ["O", 0.4203, 0.8099, 0.306], ["O", 0.4571, 0.1313, 0.3141], ["O", 0.1144, 0.3694, 0.7791], ["O", 0.0054, 0.8641, 0.7139], ["O", 0.6778, 0.1518, 0.5117], ["O", 0.3525, 0.5885, 0.8198], ["O", 0.636, 0.6582, 0.4736], ["O", 0.4174, 0.0435, 0.875], ["O", 0.2188, 0.8582, 0.3279], ["O", 0.9261, 0.5811, 0.2471], ["O", 0.5692, 0.7101, 0.7293], ["Si", 0.1546, 0.3097, 0.7301], ["O", 0.5639, 0.8129, 0.3838], ["Si", 0.5096, 0.2101, 0.6715], ["Si", 0.3729, 0.4506, 0.344], ["O", 0.4157, 0.226, 0.8099], ["O", 0.836, 0.2619, 0.8952], ["O", 0.2458, 0.7684, 0.5594], ["O", 0.6291, 0.7888, 0.5644], ["O", 0.7691, 0.3824, 0.4032], ["O", 0.2258, 0.6463, 0.3733], ["O", 0.3281, 0.1224, 0.4245], ["Si", 0.0122, 0.1272, 0.4408], ["Si", 0.6383, 0.5307, 0.5064], ["O", 0.0848, 0.8661, 0.2376], ["O", 0.9863, 0.3592, 0.2516], ["O", 0.7629, 0.181, 0.6056], ["O", 0.0554, 0.0072, 0.4319], ["O", 0.3568, 0.2417, 0.9047], ["In", 0.7416, 0.0481, 0.3977], ["Si", 0.1886, 0.4711, 0.8282], ["O", 0.9537, 0.8085, 0.5044], ["Si", 0.5327, 0.7662, 0.3242], ["O", 0.4048, 0.0395, 0.5061], ["Si", 0.8499, 0.5355, 0.4313], ["O", 0.2313, 0.8295, 0.4345], ["Si", 0.0061, 0.5048, 0.2722], ["O", 0.6463, 0.3553, 0.6776], ["O", 0.4906, 0.8488, 0.8583], ["O", 0.5076, 0.9537, 0.592], ["In", 0.9859, 0.2093, 0.8962], ["O", 0.8959, 0.8979, 0.5936], ["O", 0.5577, 0.0511, 0.4231], ["O", 0.4985, 0.6293, 0.9011], ["O", 0.1502, 0.2529, 0.4724], ["O", 0.6869, 0.3722, 0.3089], ["O", 0.1381, 0.5892, 0.6315], ["O", 0.9488, 0.0407, 0.2855], ["In", 0.1473, 0.4204, 0.513], ["O", 0.7542, 0.5031, 0.4815], ["O", 0.7083, 0.9488, 0.6468], ["O", 0.4763, 0.3324, 0.2494], ["Si", 0.9632, 0.5592, 0.8227], ["Si", 0.0065, 0.9963, 0.7424], ["O", 0.8277, 0.7273, 0.2023], ["O", 0.1526, 0.0538, 0.7768], ["In", 0.4374, 0.4116, 0.5883], ["In", 0.188, 0.963, 0.4754], ["O", 0.9454, 0.0122, 0.8926], ["Si", 0.5329, 0.6323, 0.6746], ["O", 0.6543, 0.5431, 0.568], ["Si", 0.5163, 0.2928, 0.3039], ["Si", 0.9301, 0.7307, 0.2474], ["Si", 0.8015, 0.2629, 0.5509], ["O", 0.5033, 0.8617, 0.4914], ["O", 0.4765, 0.3915, 0.5052], ["O", 0.4328, 0.2077, 0.6167], ["O", 0.0094, 0.5642, 0.4442], ["Si", 0.3125, 0.1797, 0.7627], ["Si", 0.7083, 0.7633, 0.7659], ["O", 0.5495, 0.0774, 0.6737], ["Si", 0.1727, 0.6629, 0.4292], ["Si", 0.1474, 0.7306, 0.6094], ["O", 0.182, 0.4179, 0.6842], ["Si", 0.7377, 0.2707, 0.8521], ["O", 0.4567, 0.3622, 0.3454], ["O", 0.4076, 0.6629, 0.6498], ["O", 0.8291, 0.9155, 0.3705], ["Si", 0.4931, 0.7039, 0.8487], ["O", 0.2383, 0.8704, 0.6459], ["O", 0.6196, 0.304, 0.8768], ["Si", 0.7884, 0.3472, 0.3457], ["O", 0.8691, 0.7657, 0.2984], ["O", 0.7794, 0.1944, 0.3395], ["Si", 0.6386, 0.0416, 0.6294], ["O", 0.1573, 0.9898, 0.5552], ["O", 0.9833, 0.2002, 0.3927], ["O", 0.1698, 0.6269, 0.2752], ["In", 0.3562, 0.3087, 0.441], ["O", 0.3304, 0.5112, 0.5552], ["O", 0.9264, 0.6361, 0.8678], ["In", 0.8448, 0.8209, 0.4402], ["O", 0.3978, 0.9441, 0.7842], ["Si", 0.9187, 0.6932, 0.7282], ["In", 0.3737, 0.0083, 0.3749], ["O", 0.6892, 0.7083, 0.6487], ["O", 0.003, 0.7276, 0.5919], ["O", 0.7688, 0.6605, 0.7526], ["O", 0.2202, 0.3589, 0.3224], ["Si", 0.8313, 0.8853, 0.3119], ["O", 0.8595, 0.6663, 0.4024], ["O", 0.47, 0.6002, 0.3168], ["O", 0.8108, 0.408, 0.5646], ["In", 0.4255, 0.7433, 0.5628], ["Si", 0.9955, 0.8559, 0.5619], ["O", 0.6765, 0.8486, 0.2913], ["O", 0.639, 0.7434, 0.8206], ["O", 0.3802, 0.4866, 0.4058], ["O", 0.9502, 0.4647, 0.3311], ["O", 0.6484, 0.1168, 0.8244], ["Si", 0.7337, 0.8402, 0.6105], ["Si", 0.4888, 0.9839, 0.8342], ["O", 0.2557, 0.6793, 0.7216], ["O", 0.1759, 0.3689, 0.8745], ["In", 0.4701, 0.6865, 0.4459], ["O", 0.2994, 0.3115, 0.7434], ["In", 0.3418, 0.8918, 0.7143], ["In", 0.0074, 0.2608, 0.3159], ["O", 0.9119, 0.6083, 0.6794], ["Si", 0.2533, 0.735, 0.32], ["H", 0.482, 0.2828, 0.2205], ["H", 0.0185, 0.036, 0.2644], ["H", 0.7292, 0.6769, 0.2102], ["H", 0.1509, 0.8841, 0.2653], ["H", 0.3225, 0.3018, 0.8917], ["H", 0.0193, 0.0044, 0.8762], ["H", 0.5915, 0.6495, 0.9101], ["H", 0.9309, 0.6078, 0.9017]]}, "structure_after_r2scan": {"lattice_angstrom": [[11.0, 0.0, 0.0], [-5.5, 9.526, 0.0], [0.0, 0.0, 26.534]], "sites_fractional": [["Mo", 0.1628, 0.7416, 0.0581], ["S", 0.8279, 0.4092, 0.9997], ["S", 0.8302, 0.4097, 0.1178], ["Mo", 0.3281, 0.074, 0.059], ["S", 0.9953, 0.7418, 0.9995], ["S", 0.997, 0.7416, 0.1165], ["Mo", 0.1634, 0.2411, 0.0583], ["S", 0.8266, 0.9061, 0.9997], ["S", 0.8284, 0.9094, 0.1174], ["Mo", 0.3281, 0.5744, 0.0588], ["S", 0.9959, 0.2415, 0.0002], ["S", 0.9954, 0.2417, 0.1166], ["Mo", 0.4951, 0.9091, 0.0596], ["S", 0.163, 0.5755, 0.9992], ["S", 0.1613, 0.5748, 0.1175], ["Mo", 0.4942, 0.4072, 0.0583], ["S", 0.1621, 0.0735, 0.9997], ["S", 0.1613, 0.0746, 0.1177], ["Mo", 0.6611, 0.7417, 0.0591], ["S", 0.329, 0.4086, 0.9995], ["S", 0.3283, 0.4073, 0.1175], ["Mo", 0.827, 0.0734, 0.0582], ["S", 0.4945, 0.7437, 0.001], ["S", 0.4944, 0.7411, 0.1182], ["Mo", 0.6633, 0.2421, 0.0591], ["S", 0.3297, 0.9088, 0.9999], ["S", 0.3272, 0.9075, 0.118], ["Mo", 0.8286, 0.5749, 0.0586], ["S", 0.4964, 0.2402, 0.0006], ["S", 0.4952, 0.2414, 0.1177], ["Mo", 0.9947, 0.9082, 0.0586], ["S", 0.6615, 0.5752, 0.9998], ["S", 0.6597, 0.5726, 0.1168], ["Mo", 0.9954, 0.41, 0.0582], ["S", 0.6601, 0.0743, 0.9999], ["S", 0.6632, 0.0754, 0.118], ["O", 0.8488, 0.0198, 0.4616], ["O", 0.8305, 0.3924, 0.8127], ["O", 0.9489, 0.2799, 0.5292], ["Si", 0.2401, 0.5727, 0.6744], ["O", 0.0358, 0.1361, 0.7166], ["O", 0.0986, 0.5435, 0.8386], ["Si", 0.4483, 0.1976, 0.8669], ["In", 0.7749, 0.4926, 0.6243], ["O", 0.4653, 0.4569, 0.6623], ["O", 0.9984, 0.6519, 0.7731], ["Si", 0.5375, 0.0167, 0.4854], ["O", 0.2542, 0.5963, 0.4671], ["O", 0.8425, 0.9139, 0.764], ["O", 0.378, 0.1263, 0.7139], ["In", 0.3499, 0.9992, 0.5823], ["O", 0.4205, 0.7993, 0.3041], ["O", 0.4591, 0.1227, 0.3153], ["O", 0.1133, 0.3618, 0.7795], ["O", 0.0042, 0.8556, 0.7137], ["O", 0.6782, 0.143, 0.5118], ["O", 0.3507, 0.5831, 0.8188], ["O", 0.6367, 0.6501, 0.4728], ["O", 0.4156, 0.0365, 0.874], ["O", 0.2209, 0.8512, 0.3286], ["O", 0.9253, 0.5763, 0.247], ["O", 0.5682, 0.6988, 0.7289], ["Si", 0.1521, 0.3004, 0.7308], ["O", 0.5635, 0.8077, 0.3827], ["Si", 0.5078, 0.2001, 0.6715], ["Si", 0.3751, 0.4446, 0.3432], ["O", 0.4174, 0.2178, 0.8082], ["O", 0.8368, 0.2656, 0.8964], ["O", 0.2448, 0.7572, 0.5593], ["O", 0.6299, 0.7807, 0.5638], ["O", 0.7701, 0.3747, 0.4035], ["O", 0.2288, 0.6394, 0.3731], ["O", 0.3298, 0.1151, 0.4254], ["Si", 0.013, 0.1204, 0.4406], ["Si", 0.6381, 0.522, 0.5059], ["O", 0.0873, 0.8615, 0.2385], ["O", 0.9846, 0.353, 0.2519], ["O", 0.7615, 0.1694, 0.6057], ["O", 0.0562, 0.9999, 0.4323], ["O", 0.3496, 0.2307, 0.9027], ["In", 0.741, 0.0395, 0.3973], ["Si", 0.1875, 0.465, 0.8286], ["O", 0.9541, 0.8004, 0.5044], ["Si", 0.5349, 0.7595, 0.3231], ["O", 0.4046, 0.0289, 0.5069], ["Si", 0.8516, 0.5277, 0.4315], ["O", 0.2315, 0.8211, 0.4348], ["Si", 0.0047, 0.4993, 0.272], ["O", 0.6449, 0.3455, 0.6776], ["O", 0.491, 0.8422, 0.8581], ["O", 0.5065, 0.9431, 0.592], ["In", 0.986, 0.2122, 0.8996], ["O", 0.8955, 0.8883, 0.5938], ["O", 0.5579, 0.0426, 0.4235], ["O", 0.4903, 0.6192, 0.9015], ["O", 0.1501, 0.2462, 0.4724], ["O", 0.6864, 0.3642, 0.3093], ["O", 0.1359, 0.5769, 0.6309], ["O", 0.9525, 0.0357, 0.2869], ["In", 0.1466, 0.414, 0.5131], ["O", 0.7561, 0.4962, 0.4817], ["O", 0.706, 0.9375, 0.647], ["O", 0.4737, 0.3215, 0.25], ["Si", 0.9611, 0.552, 0.8224], ["Si", 0.0047, 0.9869, 0.7431], ["O", 0.8329, 0.7327, 0.203], ["O", 0.1518, 0.0442, 0.7767], ["In", 0.4363, 0.4012, 0.5877], ["In", 0.1891, 0.9556, 0.4759], ["O", 0.9542, 0.0189, 0.8907], ["Si", 0.5312, 0.6208, 0.6745], ["O", 0.6529, 0.5333, 0.5676], ["Si", 0.5159, 0.2834, 0.304], ["Si", 0.9318, 0.7271, 0.2473], ["Si", 0.8007, 0.253, 0.5514], ["O", 0.5037, 0.8524, 0.4911], ["O", 0.4764, 0.3835, 0.5041], ["O", 0.4315, 0.1978, 0.6164], ["O", 0.0107, 0.5549, 0.4441], ["Si", 0.3107, 0.1706, 0.7622], ["Si", 0.706, 0.7521, 0.7664], ["O", 0.547, 0.0676, 0.6733], ["Si", 0.1742, 0.6548, 0.429], ["Si", 0.1452, 0.7185, 0.609], ["O", 0.1801, 0.4069, 0.6841], ["Si", 0.7364, 0.2669, 0.8527], ["O", 0.4551, 0.3524, 0.3455], ["O", 0.4055, 0.6513, 0.6497], ["O", 0.8294, 0.9078, 0.3707], ["Si", 0.4905, 0.6956, 0.849], ["O", 0.236, 0.858, 0.6457], ["O", 0.6161, 0.2982, 0.8763], ["Si", 0.7892, 0.3406, 0.3458], ["O", 0.8708, 0.7591, 0.2992], ["O", 0.7819, 0.1885, 0.3398], ["Si", 0.6367, 0.031, 0.63], ["O", 0.1571, 0.9798, 0.5559], ["O", 0.9879, 0.1946, 0.3921], ["O", 0.1685, 0.6201, 0.2752], ["In", 0.3544, 0.3011, 0.44], ["O", 0.3298, 0.5019, 0.5551], ["O", 0.9234, 0.6308, 0.8664], ["In", 0.8462, 0.8134, 0.4402], ["O", 0.406, 0.9409, 0.7829], ["Si", 0.9182, 0.685, 0.7284], ["In", 0.3744, 0.9998, 0.3759], ["O", 0.6871, 0.697, 0.648], ["O", 0.0015, 0.7162, 0.5911], ["O", 0.7676, 0.6503, 0.7526], ["O", 0.2224, 0.3566, 0.3212], ["Si", 0.8335, 0.8792, 0.3119], ["O", 0.8621, 0.659, 0.4025], ["O", 0.4763, 0.5939, 0.3165], ["O", 0.8085, 0.3975, 0.5653], ["In", 0.4254, 0.7335, 0.5628], ["Si", 0.9951, 0.8464, 0.5621], ["O", 0.6795, 0.8443, 0.291], ["O", 0.6359, 0.7322, 0.8208], ["O", 0.3811, 0.4803, 0.405], ["O", 0.9502, 0.4599, 0.3312], ["O", 0.6505, 0.1114, 0.8261], ["Si", 0.7329, 0.8305, 0.6105], ["Si", 0.4907, 0.9783, 0.8345], ["O", 0.2525, 0.6677, 0.7212], ["O", 0.177, 0.3659, 0.8753], ["In", 0.4715, 0.6792, 0.4448], ["O", 0.2974, 0.3025, 0.7433], ["In", 0.3334, 0.879, 0.7153], ["In", 0.009, 0.2554, 0.3157], ["O", 0.912, 0.6007, 0.6792], ["Si", 0.2548, 0.7279, 0.3196], ["H", 0.4879, 0.2819, 0.2198], ["H", 0.0144, 0.0315, 0.2617], ["H", 0.7333, 0.6717, 0.207], ["H", 0.1532, 0.8775, 0.2659], ["H", 0.3201, 0.2965, 0.8916], ["H", 0.0421, 0.0211, 0.8856], ["H", 0.5805, 0.6381, 0.9137], ["H", 0.9112, 0.5957, 0.9003]]}, "definitions": "The barrier for holes is the channel's valence edge less the insulator's, and that for electrons is the insulator's conduction edge less the channel's. By our own rule, the glass's valence edge passes over one filled level for every 20 anions, which in oxides usually puts it 0.2 to 0.7 eV under the highest, and with nitrogen can put it further. Its conduction edge passes over up to as many empty levels that are spread over fewer than ten atoms.", "run_times": ["r²SCAN and HSE06 on the channel in our DFT code, 2 runs (3 to 12 atoms): 8 to 30 s each on 16 vCPUs (AMD EPYC, Intel Xeon).", "melt, quench and vibrations of the glass with PET-MAD, 6 runs (114 atoms): 982 to 2,433 s each on 4 vCPUs (AMD EPYC, Intel Xeon).", "r²SCAN relaxation of the glass in our DFT code, 6 runs (114 atoms): 169 to 871 s each on 16 vCPUs (AMD EPYC).", "levels of the glass in our DFT code, once with HSE06 and twice with dielectric-dependent PBE0, 6 runs (114 atoms): 224 to 429 s each on 16 vCPUs (AMD EPYC, Intel Xeon).", "melt and quench of the film with PET-MAD, 16 runs (143 atoms): 878 to 2,647 s each on 4 vCPUs (AMD EPYC, Intel Xeon).", "relaxation of the sheet on the film with PET-MAD and D3, 16 runs (179 atoms): 324 to 629 s each on 4 vCPUs (AMD EPYC).", "r²SCAN+rVV10 relaxation of the stack in our DFT code, 16 runs (179 atoms): 56 to 141 s each on 16 vCPUs (AMD EPYC, Intel Xeon)."]}